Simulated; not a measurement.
{"formula": "C13H5F5O2", "space_group": "P2_1", "property": "electric field gradients and quadrupole couplings", "method": {"name": "r²SCAN+rVV10", "program": "dft", "known_error": "In our tests on 74 crystals, 83 quadrupole couplings of various elements lay typically 10% from the measured ones, and within 25% four times in five, though small ones can be far off."}, "notes": ["The gradients are for atoms at rest. Vzz is the tensor's principal value of largest size. A coupling is the size of eQVzz/h, for the isotope's tabulated quadrupole moment Q (Stone, IAEA, INDC(NDS)-0833, 2021). A site's number counts its element's sites in the structure's order.", "Our tests had no ²H. Where water or a CH₃, NH₃ or NH₄ group turns, a measured coupling is an average, and can be far smaller.", "The remaining notes are on the crystal's structure and ground state.", "In a crystal of molecules, the gap in r²SCAN+rVV10 was typically 35 to 45% narrower than by G₀W₀ in our tests."], "caution": "Some of these results are doubtful; see the notes after them.", "structure": {"cell": {"a": 6.526, "b": 4.541, "c": 17.678, "beta": 94.03}, "sites": [["C", "2a", 0.0298, 0.0116, 0.3132], ["C", "2a", 0.0046, 0.7281, 0.6342], ["C", "2a", 0.1536, 0.3132, 0.4177], ["C", "2a", 0.1325, 0.8197, 0.0503], ["C", "2a", 0.2203, 0.8719, 0.3089], ["C", "2a", 0.2417, 0.6517, 0.2511], ["C", "2a", 0.2889, 0, 0.0875], ["C", "2a", 0.3452, 0.1825, 0.4153], ["C", "2a", 0.3755, 0.9648, 0.3625], ["C", "2a", 0.4176, 0.5287, 0.23], ["C", "2a", 0.4216, 0.314, 0.1714], ["C", "2a", 0.4162, 0.6945, 0.8644], ["C", "2a", 0.4981, -0.006, 0.0818], ["H", "2a", 0.0991, 0.589, 0.22], ["H", "2a", 0.1896, 0.6778, 0.0057], ["H", "2a", 0.2558, 0.7468, 0.8531], ["H", "2a", 0.4206, 0.3541, 0.9553], ["H", "2a", 0.4334, 0.0926, 0.7446], ["O", "2a", 0.0476, 0.3099, 0.9342], ["O", "2a", 0.2411, 0.1964, 0.1421], ["F", "2a", 0.1225, 0.5237, 0.4678], ["F", "2a", 0.1256, 0.4409, 0.7367], ["F", "2a", 0.1855, 0.8639, 0.6347], ["F", "2a", 0.4992, 0.2683, 0.4632], ["F", "2a", 0.439, 0.34, 0.6352]], "relaxed_in": "r²SCAN+rVV10", "starting_structure": "a measured one from the Crystallography Open Database"}, "values": {"sites": {"C1": {"Vzz_1e21_V_per_m2": 4.12, "asymmetry": 0.61}, "C2": {"Vzz_1e21_V_per_m2": 4.19, "asymmetry": 0.42}, "C3": {"Vzz_1e21_V_per_m2": 4.09, "asymmetry": 0.53}, "C4": {"Vzz_1e21_V_per_m2": 4.52, "asymmetry": 0.31}, "C5": {"Vzz_1e21_V_per_m2": 1.18, "asymmetry": 0.26}, "C6": {"Vzz_1e21_V_per_m2": 2.3, "asymmetry": 0.76}, "C7": {"Vzz_1e21_V_per_m2": 3.31, "asymmetry": 0.95}, "C8": {"Vzz_1e21_V_per_m2": 4.05, "asymmetry": 0.45}, "C9": {"Vzz_1e21_V_per_m2": 4.07, "asymmetry": 0.59}, "C10": {"Vzz_1e21_V_per_m2": 2.55, "asymmetry": 0.47}, "C11": {"Vzz_1e21_V_per_m2": -3.56, "asymmetry": 0.55}, "C12": {"Vzz_1e21_V_per_m2": 2.17, "asymmetry": 0.24}, "C13": {"Vzz_1e21_V_per_m2": 3.02, "asymmetry": 0.16}, "H1": {"Vzz_1e21_V_per_m2": 2.8, "asymmetry": 0.09, "isotope": "2H", "quadrupole_coupling_size_MHz": 0.194, "highest_NQR_line_MHz": 0.149}, "H2": {"Vzz_1e21_V_per_m2": 2.47, "asymmetry": 0.06, "isotope": "2H", "quadrupole_coupling_size_MHz": 0.171, "highest_NQR_line_MHz": 0.13}, "H3": {"Vzz_1e21_V_per_m2": 2.96, "asymmetry": 0.05, "isotope": "2H", "quadrupole_coupling_size_MHz": 0.205, "highest_NQR_line_MHz": 0.156}, "H4": {"Vzz_1e21_V_per_m2": 2.9, "asymmetry": 0.03, "isotope": "2H", "quadrupole_coupling_size_MHz": 0.201, "highest_NQR_line_MHz": 0.152}, "H5": {"Vzz_1e21_V_per_m2": 2.86, "asymmetry": 0.08, "isotope": "2H", "quadrupole_coupling_size_MHz": 0.198, "highest_NQR_line_MHz": 0.152}, "O1": {"Vzz_1e21_V_per_m2": -17.2, "asymmetry": 0.21, "Vzz_axis": "at 89° to its shortest bond (to C)", "isotope": "17O", "quadrupole_coupling_size_MHz": 10.6, "highest_NQR_line_MHz": 3.16}, "O2": {"Vzz_1e21_V_per_m2": 13.9, "asymmetry": 0.17, "Vzz_axis": "at 36° to its shortest bond (to C)", "isotope": "17O", "quadrupole_coupling_size_MHz": 8.58, "highest_NQR_line_MHz": 2.56}, "F1": {"Vzz_1e21_V_per_m2": 29.0, "asymmetry": 0.16}, "F2": {"Vzz_1e21_V_per_m2": 28.4, "asymmetry": 0.15}, "F3": {"Vzz_1e21_V_per_m2": 29.1, "asymmetry": 0.12}, "F4": {"Vzz_1e21_V_per_m2": 29.5, "asymmetry": 0.13}, "F5": {"Vzz_1e21_V_per_m2": 28.4, "asymmetry": 0.17}}}, "ground_state": {"method": "r²SCAN+rVV10", "program": "dft", "energy_above_hull_meV_per_atom": 378, "magnetic_order": "none"}, "notes_on_the_results": {"notes": ["By Löwdin's projections, O1's p orbital along the axis of Vzz holds 1.85 electrons, and the two across it 1.44 each on average; O2's p orbital along the axis of Vzz holds 1.28 electrons, and the two across it 1.67 each on average. These counts move charge from anions to cations, so they compare only between sites with like neighbours, and to about 0.03 electron. In our tests such counts followed large changes of a gradient, but not always those of about 10%.", "Where the asymmetry is near 1, Vzz's sign and axis say little.", "The remaining notes are on the crystal's structure and ground state.", "The crystal's relaxation moved far from the starting structure.", "Its volume ends 10% smaller than in the measured structure from which it began. The calculation leaves out thermal and zero-point expansion."]}, "run_times": {"this_property": ["r²SCAN+rVV10 single point with electric field gradients (50 atoms, 80 k-points): 42 s on 16 vCPUs (Intel Xeon).", "r²SCAN+rVV10 single point (50 atoms, 80 k-points): 31 s on 16 vCPUs (AMD EPYC).", "Together these used 19 vCPU-minutes."]}}